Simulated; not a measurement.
{"formula": "C13H16ClNOS", "space_group": "P-1", "property": "relaxed structure and formation energy", "method": {"name": "r²SCAN+rVV10", "program": "dft", "known_error": "On molecular and organic crystals with hydrogen in our tests, none with a Hubbard U, it put 14 formation energies 0.1 eV per atom below their measured enthalpies, and made volumes 5% too small, on average. Its competing phases and elements may have used any of our builds. Put on one zero, their energies agreed within 0.13 meV per atom in nine of ten, but about one magnetic run in fifty ended in another state."}, "notes": ["The hull is built from a list of measured and predicted phases of these elements, in the same method. Most of those were relaxed by a learned potential and then loosely by DFT, which in a few left the potential's cell as it was.", "The formation energy leaves out zero-point energy, which matters with so much hydrogen.", "The cohesive energy is relative to free atoms, and not to free molecules.", "An organic compound can lie far above the hull and still keep, since its bonds change only over high barriers.", "The groups are judged by their atoms' distances, and leave out bonds to metals.", "A label such as C1 counts that element's sites, in the structure's order.", "The formation energy is relative to graphite, H₂ molecules, O₂ molecules, N₂ molecules, orthorhombic S₈ and Cl₂ molecules.", "Our list of phases has no other structure of this formula, so none was compared.", "In a crystal of molecules, the gap in r²SCAN+rVV10 was typically 35 to 45% narrower than by G₀W₀ in our tests."], "values": {"formation_energy_eV_per_atom": -0.153, "energy_above_hull_meV_per_atom": 170, "cohesive_energy_eV_per_atom": 4.69, "band_gap_eV": 3.49, "gap_is_direct": true, "least_direct_gap_eV": 3.49, "density_g_per_cm3": 1.42, "volume_Å3_per_atom": 9.54, "magnetic_order": "none", "covalent_groups_of_non_metals_per_formula_unit": {"C13H16NOS": 1}, "dimensions_of_bonding": 0, "is_polar": false, "nearest_neighbours_Å": {"H–O": 0.99, "C–H": 1.08, "C–N": 1.33, "C–C": 1.37, "C–S": 1.68, "H–Cl": 2.04}, "neighbours": {"C1, C2, C3, C4 and C8": "1 H at 1.08 to 1.09 Å and 2 C at 1.39 Å (C–C–C 120 to 121°)", "C5": "2 H at 1.10 Å (108° apart), 1 O at 1.42 Å and 1 C at 1.53 Å (O–C–C 110°)", "C6": "3 C (2 at 1.39 and 1 at 1.51 Å)", "C7": "1 H at 1.09 Å, 1 N at 1.33 Å and 1 S at 1.68 Å (N–C–S 112°)", "C9": "2 H at 1.09 Å (108° apart), 1 N at 1.47 Å and 1 C at 1.51 Å (N–C–C 113°)", "C10": "3 H (2 at 1.09 and 1 at 1.10 Å) and 1 C at 1.48 Å", "C11": "2 H at 1.09 Å (108° apart) and 2 C at 1.49 and 1.53 Å (C–C–C 112°)", "C12": "2 C at 1.37 and 1.49 Å (129° apart) and 1 S at 1.73 Å", "C13": "2 C at 1.37 and 1.48 Å and 1 N at 1.39 Å", "H1, H2, H3, H5, H6, H7, H8, H9, H10, H11, H12, H13, H14, H15 and H16": "1 C at 1.08 to 1.10 Å", "H4": "1 O at 0.99 Å, facing 1 Cl at 2.04 Å (O–H···Cl 171°)", "O": "1 H at 0.99 Å and 1 C at 1.42 Å", "N": "3 C (1 at 1.33, 1 at 1.39 and 1 at 1.47 Å)", "S": "2 C at 1.68 and 1.73 Å (91° apart)", "Cl": "1 H at 2.04 Å"}, "lowest_mixture_of_other_formulas": [{"formula": "CH4", "space_group": "I-43m", "share_of_atoms": 0.379, "formation_energy_eV_per_atom": -0.258, "structure_is_from": "the Materials Project"}, {"formula": "C", "share_of_atoms": 0.318}, {"formula": "NH4Cl", "space_group": "P-43m", "share_of_atoms": 0.182, "formation_energy_eV_per_atom": -0.706, "structure_is_from": "the Materials Project"}, {"formula": "H2O", "space_group": "R-3", "share_of_atoms": 0.091, "formation_energy_eV_per_atom": -1.067, "structure_is_from": "the Materials Project"}, {"formula": "S", "share_of_atoms": 0.03}], "energy_above_that_mixture_meV_per_atom": 170}, "structure": {"cell": {"a": 6.824, "b": 9.069, "c": 10.918, "alpha": 74.43, "beta": 75.54, "gamma": 88.06}, "sites": [["C", "2i", 0.0058, 0.1287, 0.1327], ["C", "2i", 0.0358, 0.7311, 0.945], ["C", "2i", 0.0858, 0.3285, 0.9289], ["C", "2i", 0.1693, 0.0473, 0.0835], ["C", "2i", 0.2289, 0.1021, 0.4019], ["C", "2i", 0.251, 0.2482, 0.8798], ["C", "2i", 0.2897, 0.5445, 0.6059], ["C", "2i", 0.2913, 0.1074, 0.9579], ["C", "2i", 0.3816, 0.3042, 0.742], ["C", "2i", 0.3767, 0.4972, 0.1714], ["C", "2i", 0.4374, 0.1435, 0.3061], ["C", "2i", 0.469, 0.7181, 0.6798], ["C", "2i", 0.496, 0.5674, 0.7363], ["H", "2i", 0.0503, 0.437, 0.8686], ["H", "2i", 0.0886, 0.9182, 0.7689], ["H", "2i", 0.1254, 0.1952, 0.381], ["H", "2i", 0.143, 0.1374, 0.5749], ["H", "2i", 0.1647, 0.668, 0.908], ["H", "2i", 0.1681, -0.0009, 0.3882], ["H", "2i", 0.1933, 0.4849, 0.5679], ["H", "2i", 0.1979, 0.9363, 0.1437], ["H", "2i", 0.3198, 0.2608, 0.6748], ["H", "2i", 0.253, 0.5601, 0.2175], ["H", "2i", 0.312, 0.4054, 0.1449], ["H", "2i", 0.418, 0.0438, 0.9186], ["H", "2i", 0.4212, 0.1627, 0.2058], ["H", "2i", 0.4647, 0.9534, 0.6745], ["H", "2i", 0.4642, 0.5771, 0.0819], ["H", "2i", 0.5372, 0.2667, 0.735], ["O", "2i", 0.2463, 0.0756, 0.5329], ["N", "2i", 0.3905, 0.4718, 0.6927], ["S", "2i", 0.3174, 0.7354, 0.5719], ["Cl", "2i", 0.0689, 0.7139, 0.368]], "relaxed_in": "r²SCAN+rVV10", "before_relaxation": {"source": "a measured one from the Crystallography Open Database", "space_group": "P-1", "cell": {"a": 6.954, "b": 9.049, "c": 11.541, "alpha": 73.87, "beta": 74.47, "gamma": 87.79}, "sites": [["C", "2i", 0.0064, 0.1393, 0.1284], ["C", "2i", 0.0455, 0.7309, 0.9488], ["C", "2i", 0.0652, 0.322, 0.928], ["C", "2i", 0.1678, 0.0613, 0.0845], ["C", "2i", 0.231, 0.1159, 0.4068], ["C", "2i", 0.2321, 0.246, 0.8815], ["C", "2i", 0.2793, 0.5379, 0.6093], ["C", "2i", 0.2816, 0.115, 0.9613], ["C", "2i", 0.353, 0.2966, 0.7477], ["C", "2i", 0.4091, 0.5002, 0.1738], ["C", "2i", 0.4392, 0.1475, 0.3196], ["C", "2i", 0.4612, 0.7129, 0.6714], ["C", "2i", 0.476, 0.5635, 0.7322], ["H", "2i", 0.042, 0.401, 0.876], ["H", "2i", 0.062, 0.889, 0.791], ["H", "2i", 0.154, 0.206, 0.387], ["H", "2i", 0.156, 0.136, 0.563], ["H", "2i", 0.173, 0.689, 0.918], ["H", "2i", 0.177, 0.028, 0.394], ["H", "2i", 0.2, 0.487, 0.576], ["H", "2i", 0.208, 0.972, 0.137], ["H", "2i", 0.286, 0.257, 0.696], ["H", "2i", 0.317, 0.566, 0.199], ["H", "2i", 0.343, 0.417, 0.146], ["H", "2i", 0.393, 0.058, 0.93], ["H", "2i", 0.435, 0.164, 0.233], ["H", "2i", 0.478, 0.94, 0.663], ["H", "2i", 0.482, 0.57, 0.104], ["H", "2i", 0.489, 0.257, 0.739], ["O", "2i", 0.2388, 0.0881, 0.5317], ["N", "2i", 0.3696, 0.4657, 0.6952], ["S", "2i", 0.3197, 0.7298, 0.5672], ["Cl", "2i", 0.0949, 0.7149, 0.3624]]}}, "measured": ["The calculation began from the structure of COD 2002052 (Shin and Chae, Acta Crystallographica C, 1993, doi:10.1107/S0108270192005638)."], "notes_on_the_results": {"notes": ["DFT reaches this structure both by itself and after a learned potential has taken the relaxation's first steps. No distortion of lower symmetry was looked for, except any that an order of spins or orbitals brings, so the crystal may be unstable against one.", "Its volume ends 6% smaller than in the measured structure from which it began. The calculation leaves out thermal and zero-point expansion.", "The strongest bonds, judged by their lengths, form separate C₁₃H₁₆ONS groups and single Cl atoms, and the shortest contact between those is H–Cl at 2.04 Å. Between atoms other than H it is O–Cl at 3.02 Å.", "No moments survive from a start with parallel spins.", "The band gap is direct, at the zone-boundary point k = (0.5, 0, 0.5). Here k is in the reciprocal axes of the conventional cell."]}, "run_times": {"relaxation_and_ground_state": ["The learned potential PET-MAD, first guess at the structure, which DFT may not use (66 atoms): 49 s on 4 vCPUs (AMD EPYC).", "r²SCAN+rVV10 single point, 2 runs (66 atoms, 16 k-points, spin-polarised): 14 to 16 s each on 16 vCPUs (AMD EPYC).", "r²SCAN+rVV10 relaxation, 5 runs (66 atoms): from 19 s (16 k-points, 2 steps) to 39 s (16 k-points, 14 steps) on 16 vCPUs (AMD EPYC), summing to 2.1 min.", "r²SCAN+rVV10 single point with band energies, 2 runs (66 atoms, 16 k-points): 11 s (bands at 9 k-points) and 29 s (bands at 81 k-points) on 16 vCPUs (AMD EPYC).", "Together these used 55 vCPU-minutes."]}}